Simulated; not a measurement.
{"film": "amorphous In–Zn oxide (In:Zn = 2:1)", "defect": "an oxygen vacancy", "method": "Plane-wave PAW DFT in VASP 6.6.1, with the potentials In_d, Ga_d_GW, Zn, O and H, at 450 eV, in a periodic amorphous cell of about 72 metal atoms, made self-consistent at the one k-point (¼, ¼, ¼). Each run begins with a rough one in PBEsol, which in a charged cell gives a BRMIX warning, as it starts from neutral atoms. Every run is a single point at a structure that r²SCAN relaxed in our DFT code, in a cell that a learned potential had quenched. A defect's structure is a minimum from a search about one site. It needn't be the lowest there, nor its charge the stable one. The cell has one defect for about 100 O, and a uniform background cancels any charge. Its O are matched to the perfect film's by the least movement, which also names any vacant site, and a distance from the defect is from the nearest of that site and its H. r²SCAN and LAK are meta-GGAs, and HSE06 is a screened hybrid. A shift is a core electron's binding energy, as XPS sees it, less its element's mean in the perfect cell. An initial-state shift has no hole, and is that of the depth of r²SCAN's 1s level, for the metals too. A shift with the hole comes from the cost in total energy of taking an electron from one atom's O 1s, In 3d, Ga 2p or Zn 2p shell and out of the cell, while the valence electrons relax, without spin, and the atoms and the other core electrons are held. That cost less the 1s level's depth is set against its mean over eight O, or two atoms of that metal, drawn at random from the perfect cell, and the difference is added to the initial-state shift. A defect's cell is aligned with the perfect one on the levels of the half of the atoms that lie furthest from the defect. The atoms described are any hydroxyl's O, the nearest metal to any H on metal and, where electrons are trapped, the nearby metal or pair of metals whose spheres gain most s electrons in r²SCAN. Beside an H, those must also match the metals that hold the electrons in our DFT code. If that leaves no O or no metal, the most changed one is added, which is that within 4 Å whose 1s level the defect moves most, up or down. In, Ga and Zn count as bonded to O within 2.65, 2.35 and 2.5 Å, and to H within 2.45, 2.2 and 2.25, and H to O within 1.3.", "film's_making": "The film is modelled by 8 cubic, periodic and stoichiometric cells of 168 atoms, with no surface and no hydrogen of their own. A learned potential cooled each from a melt, at 30 K/ps from 1,900 to 700 K, at no pressure. Most compositions were cooled more slowly, but those like this one then tend to crystallise. r²SCAN relaxed the cells to zero pressure, though a cube keeps a shear stress of about 1 GPa, and aged them: it put a vacancy (neutral, and +2) or a proton at each O, or a hydride beside each metal atom, relaxed, undid that and relaxed again, and kept any form that was over 0.04 eV lower with no O–O or metal–metal bond. A wider search can still find lower ones. A sputtered or ALD film isn't made so, and its structure may differ.", "known_errors": "An initial-state shift can have the wrong sign beside a defect: in our first 450 or so defects, r²SCAN's hole added 0.4 to 1.0 eV at a hydroxyl, and took 0.3 to 1.0 eV from a metal with trapped electrons, 0.2 ± 0.1 from a hydride's metal and 0.1 ± 0.2 from an O beside a vacancy. Beside a charged defect that was alone, with no free carriers, the shifts would be roughly 0.2 eV higher for each positive charge and lower for each negative one, which can be 100% of them, and that isn't added. The few drawn atoms leave the zero of the shifts with a hole unsure by about 0.04 eV, or 8% of a shift of 0.5 eV. In five defects' cells, a cutoff of 600 eV or four k-points moved r²SCAN's shifts by at most 0.01 eV, or 2% of their mean size. Between gases, such shifts were within about 5% of those of PySCF with all electrons, though each metal had only two or three gases. No larger cell was tried, and no second code has repeated a film.", "lab_check": "Against hydroxyls' measured O 1s shifts in eight crystalline hydroxides and oxyhydroxides, r²SCAN's were 14% (0.16 eV) off on average, mostly too small, which passes our bar of 25%. LAK's and HSE06's were 12% off. In amorphous InGaZnO₄, ZnGa₂O₄ and ZnAl₂O₄, seven separations of O 1s from a metal's line, less the same in that metal's own oxide, were 92% (0.23 eV) off in r²SCAN, which misses that bar, though the sources themselves scatter by 0.1 to 0.3 eV. The shifts of metal–metal bonds in GaSe and InSe had the right sign and were 33% too small, but are too few for a test. No shift at a vacancy or a hydride was checked.", "series": "XPS shifts: oxygen vacancies in amorphous In–Zn oxide (In:Zn = 2:1)", "cell": {"name": "cell 4, site 160", "atoms_with_no_defect": "In48 Zn24 O96", "side_Å": 13.02, "film's_density_g/cm³": 6.48}, "charge": "+2", "metals_about_the_vacant_site_in_the_perfect_film": "In4Zn", "atoms_within_4_Å_of_the_defect_or_described_below,_by_their_numbers_in_this_cell,_xyz_in_Å": "the vacant site: 0.00 0.00 0.00; O 143: -0.44 1.24 1.17; Zn 51: -0.89 -0.12 -2.13; In 35: 0.17 -2.35 0.27; In 47: -2.20 0.21 1.01; In 38: 0.20 2.48 -0.33; O 102: -0.27 -1.94 -1.65; O 110: 0.35 1.43 -2.15; O 77: -1.65 -1.74 1.15; In 19: 2.43 0.21 1.31; O 94: -2.62 0.47 -1.27; O 93: 1.94 -1.89 1.26; O 145: 2.95 0.01 -0.72; O 108: 1.99 2.26 0.91; O 137: 1.36 0.23 3.16; In 2: 2.50 0.96 -2.46; In 10: 0.71 2.33 2.78; O 119: -1.83 3.36 -0.57", "about_this_form": ["The film doesn't go back once this defect is undone, so its changes include a lasting rearrangement."], "atoms": [{"line": "O 1s of atom 145", "is": "the most changed O within 4 Å", "neighbours_(and_how_many_O_each_metal_has)": "In at 2.04 Å (5 O), In at 2.10 Å (5 O), In at 2.10 Å (5 O)", "from_the_defect_Å": 3.03, "in_the_perfect_film": "Zn at 2.07 Å (4 O), In at 2.12 Å (5 O), In at 2.14 Å (6 O), In at 2.15 Å (5 O)", "moved_from_there_Å": 0.31, "initial-state_shift_in_r²SCAN_eV": -0.24, "of_which_the_change_from_the_perfect_film_eV": -0.53, "shift_with_the_hole_eV": {"r²SCAN": -0.21, "LAK": -0.2, "HSE06": -0.2}}, {"line": "In 3d of atom 2", "is": "the most changed metal within 4 Å", "neighbours": "O at 2.01, 2.04, 2.08, 2.22 and 2.34 Å; nearest metal In at 3.23 Å", "from_the_defect_Å": 3.64, "in_the_perfect_film": "O at 2.02, 2.07, 2.12, 2.19 and 2.22 Å; nearest metal Zn at 2.97 Å", "moved_from_there_Å": 0.17, "initial-state_shift_in_r²SCAN_eV": -0.13, "of_which_the_change_from_the_perfect_film_eV": -0.18, "shift_with_the_hole_eV": {"r²SCAN": -0.13, "LAK": -0.16, "HSE06": -0.1}}], "other_atoms_within_4_Å": {"columns": "the atom (and its neighbours), its distance from the defect in Å, its initial-state shift in r²SCAN, and the change in that from the perfect film, in eV", "rows": ["O 143 (In3, was In4) 1.76 0.06 -0.08", "Zn 51 (4 O, was 5 O) 2.31 -0.06 -0.03", "In 35 (4 O, was 5 O) 2.37 0.27 0.16", "In 47 (5 O) 2.43 0.38 -0.04", "In 38 (5 O, was 6 O) 2.51 0.17 0.03", "O 102 (In2Zn, was In2Zn2) 2.56 0.02 -0.09", "O 110 (In3Zn) 2.60 0.51 0.34", "O 77 (In3) 2.66 0.34 0.17", "In 19 (5 O, was 6 O) 2.77 0.03 0.10", "O 94 (In2Zn2) 2.95 0.65 0.51", "O 93 (In4) 2.99 0.51 0.08", "O 108 (In4) 3.15 0.11 -0.23", "O 137 (In3Zn) 3.45 -0.06 -0.20", "In 10 (6 O, was 5 O) 3.70 0.01 -0.08", "O 119 (In3Zn) 3.87 0.69 0.51"]}, "initial-state_shifts_in_r²SCAN_of_the_cell's_95_O": {"mean_change_from_the_perfect_film_of_the_10_within_4_Å_eV": 0.05, "greatest_eV": {"here": 0.69, "at_the_same_sites_in_the_perfect_film": 0.6}, "number_over_+0.8_eV": {"here": 0, "at_the_same_sites_in_the_perfect_film": 0}}, "rough_addition_to_the_shifts_beside_the_defect_if_it_were_alone,_with_no_background_or_free_carriers,_as_a_point_charge_in_the_film's_calculated_static_permittivity_eV": 0.36, "mean_seconds_for_one_hole_on_16_vCPUs,_with_the_last_two_starting_from_r²SCAN's_orbitals": {"the start in PBEsol": 236, "r²SCAN": 340, "LAK": 391, "HSE06": 2110}, "run_times": ["r²SCAN ground state, with core levels and field gradients, in VASP, 2 runs (167 to 168 atoms): 445 to 707 s each on 16 vCPUs (AMD EPYC).", "single points with a core hole in r²SCAN, then LAK, then HSE06, in VASP, 2 runs (167 atoms): 2,639 to 3,517 s each on 16 vCPUs (AMD EPYC, Intel Xeon).", "LAK ground state, with core levels and field gradients, in VASP (167 atoms): 619 s on 16 vCPUs (Intel Xeon).", "HSE06 ground state, with core levels and field gradients, in VASP (167 atoms): 2,077 s on 16 vCPUs (AMD EPYC)."]}